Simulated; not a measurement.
{"formula": "MgIn2Ga6", "space_group": "P6/mmm", "property": "orbital make-up of the electronic states", "method": {"name": "r²SCAN, with Löwdin's projections of the states", "program": "our DFT code", "known_error": "In our tests on 61 crystals, our DFT code and VASP agreed within 0.05 eV on a centre and 1 point on a share nine times in ten, but another choice of orbitals often changes a share by 10 to 60% of itself, and typically moves a centre by 0.1 eV, or by 0.3 for an early metal's d and 0.7 for a metal's p."}, "notes": ["Our DFT code projects the states on free atoms' orbitals, made orthogonal by Löwdin's method, and our own script averages over energy, so counts and shares are approximate.", "A shell's centre is the mean energy of the middle 80% of its filled states, over all its element's atoms, and its marks are the means around their 10% and 90% points. Its count includes its share of the bonds, so a formally empty shell has one too.", "Energies are from the Fermi level, and states are counted down to −17 eV. A shell may have gaps between its marks, so its centre is a mean and needn't be a level. Weight in a distant band can pull a mark far out, and the centre too.", "Densities of states are of both spins, and are converged to about 5%, except beside narrow peaks and in dips. Those at the Fermi level are averaged over about 0.1 eV, so beside a steep edge they take in its tail.", "The rest of the states lies in shells that aren't named, such as most elements' outer s, or in no orbital, as between the atoms. Most metals' empty p shells aren't projected on, so their neighbours' counts and shares take in part of that weight.", "These states are calculated without spin–orbit coupling, which would split In 5p."], "structure": {"cell": {"a": 8.57, "c": 2.907}, "sites": [["Mg", "1a", 0, 0, 0], ["In", "2d", "1/3", "2/3", 0.5], ["Ga", "6k", 0.3171, 0, 0.5]], "relaxed_in": "r²SCAN", "starting_structure": "a calculated one from the Alexandria database"}, "values": {"filled_shells": {"In 5s": {"electrons_per_atom": 1.1, "centre_eV": -5.18, "lower_mark_eV": -9.4, "upper_mark_eV": -1.2}, "In 5p": {"electrons_per_atom": 1.8, "centre_eV": -3.92, "lower_mark_eV": -8.8, "upper_mark_eV": -0.5}, "Ga 4s": {"electrons_per_atom": 1.3, "centre_eV": -5.57, "lower_mark_eV": -9.4, "upper_mark_eV": -1.4}, "Ga 4p": {"electrons_per_atom": 2.0, "centre_eV": -3.59, "lower_mark_eV": -8.3, "upper_mark_eV": -0.5}}, "states_at_the_fermi_level_per_eV_per_atom": 0.46, "mean_states_per_eV_per_atom_in_ranges_from_the_fermi_level": {"−1.5 to 0 eV": 0.4, "−0.3 to 0 eV": 0.44, "0 to 0.3 eV": 0.43, "0 to 1.5 eV": 0.41}, "shares_at_the_fermi_level_percent": {"Ga 4p": 58, "In 5p": 18, "Ga 4s": 13, "In 5s": 5, "the rest": 6}, "states_at_the_fermi_level_per_eV_per_atom_of_its_element": {"In 5s": 0.1, "In 5p": 0.38, "Ga 4s": 0.091, "Ga 4p": 0.4}}, "ground_state": {"method": "r²SCAN", "program": "our DFT code", "energy_above_hull_meV_per_atom": 136, "magnetic_order": "none"}, "notes_on_the_results": {"notes": ["Within 1.5 eV of the Fermi level the density of states, per eV and atom and averaged over about 0.1 eV, is highest (0.46) at +0.80 eV. Within 1.5 eV of the Fermi level it is lowest (0.33) at +1.35 eV."]}, "run_times": {"this_property": ["Our DFT code, r²SCAN single point with density of states (9 atoms, 300 k-points, 1,863-point k-mesh for the density of states): 18 s on 16 vCPUs (Intel Xeon)."]}}